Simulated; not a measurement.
{"formula": "Mn3PtO8", "space_group": "R-3m", "property": "magnetic ground state among collinear orders", "method": {"name": "r²SCAN+U+rVV10 (U = 1.7 eV on Mn)", "program": "dft", "known_error": "On oxides and halides with a U in our tests, it told rightly whether a magnet has a net moment or is an antiferromagnet in 158 of 184, missed measured ordered moments by 0.3 μB on average, and gave an order to 10 of 11 that really have none. Its competing phases and elements may have used one too. Put on one zero, their energies agreed within 0.13 meV per atom in nine of ten, but about one magnetic run in fifty ended in another state."}, "notes": ["The moments are spins alone, and a site's is that within a sphere whose radius is about 0.4 of its atom's shortest bond.", "A label such as O1 counts that element's sites, in the structure's order.", "The values with spin–orbit coupling rest on a further run, with no atom moved and the spins started along c. All the others leave it out.", "In our tests on oxides, the gap in r²SCAN with a U missed measured ones by 0.5 eV on average, and was about as often too wide as too narrow.", "With spin–orbit coupling a gap in r²SCAN+U+rVV10 is usually too narrow, so it needn't be nearer the real one than the gap without."], "caution": "Some of these results are doubtful; see the notes after them.", "values": {"magnetic_order": "ferromagnetic", "kind_of_order_is_decided_in_this_method": false, "net_moment_μB_per_formula_unit": 9.0, "magnetisation_T": 0.81, "site_moments_μB": {"Mn": 2.75, "O1": -0.08, "O2": -0.05}, "with_spin_orbit": {"sizes_of_spin_moments_μB": {"Mn": 2.75}, "net_spin_moment_μB_per_formula_unit": 9.0}, "without_it_on_the_same_k_points": {"sizes_of_spin_moments_μB": {"Mn": 2.75}, "net_spin_moment_μB_per_formula_unit": 9.0}, "list_of_orders": [{"order": "parallel spins", "energy_meV_per_magnetic_atom": 0}, {"order": "spins opposed in none of the Mn–Mn pairs at 2.93 Å and all at 4.69 Å", "energy_meV_per_magnetic_atom": 0.0}, {"order": "spins opposed in 1/3 of the Mn–Mn pairs at 2.93 Å and 2/3 at 4.69 Å", "energy_meV_per_magnetic_atom": 3.9}, {"order": "spins opposed in 1/3 of the Mn–Mn pairs at 2.93 Å and 1/3 at 4.69 Å", "energy_meV_per_magnetic_atom": 4.4}]}, "structure": {"cell": {"a": 5.857, "c": 13.121}, "sites": [["Mn", "9d", 0.5, 0, 0.5], ["Pt", "3b", 0, 0, 0.5], ["O", "6c", 0, 0, 0.2385], ["O", "18h", 0.1597, 0.8403, 0.0939]], "relaxed_in": "r²SCAN+U+rVV10 (U = 1.7 eV on Mn)", "starting_structure": "a calculated one from the Alexandria database"}, "ground_state": {"method": "r²SCAN+U+rVV10", "program": "dft", "energy_above_hull_meV_per_atom": 98}, "notes_on_the_results": {"notes": ["By their coarse meshes of k-points, the list's energies can be several meV off.", "The magnetic order is undecided, since the lowest states are too close to rank with confidence. One of them has opposed spins and no net moment, and the values are for another.", "This is the lowest state found from 14 collinear starts. The list's distances and energies, per Mn, are from rougher runs with fewer k-points, on the structure relaxed from parallel spins. With the two compared states relaxed and with the full k-points, the best other state lies within 0.1 meV per Mn of it. The gap depends on the order: in r²SCAN+U+rVV10 and on the same k-points, another state, with opposed spins and no net moment, has a gap that is 0.33 eV wider. The list leaves out further states, from +12.2 up."]}}